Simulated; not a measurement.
{"formula": "MgTe", "space_group": "P6_3mc", "property": "point defect", "of": {"defect": "Ni on Mg's site"}, "method": {"name": "r²SCAN+rVV10 supercell at one k-point, searched from several starting structures in PBEsol, corrected for its size, and set against HSE06's band edges", "program": "VASP 6.6.1, with our DFT code for the band edges and the permittivity, and pydefect 0.10.1 for the correction", "known_error": "Twenty-nine levels of Ti to Cu, nearly all in tetrahedral semiconductors, were 0.2 eV from measured ones on average, but both in gaps of over 3.5 eV were 0.8 too high; formation energies were 0.5 eV off for Schottky and Frenkel pairs, nearly all in halides, and a like calculation of neutral oxygen vacancies was 0.8 eV off."}, "notes": ["Charges from +4 to −2 were calculated, in a supercell of 48 atoms whose images lie 11.8 Å apart. There, at one mean-value k-point, away from Γ, VASP relaxed 31 defect structures with PBEsol, and then, with r²SCAN+rVV10, the best at each charge that the defect held. A relaxation stops, often at its first step in the second functional, once it is predicted to gain under 4 meV more in the first or 8 meV in the second, and that gain is counted. One that runs out of steps may have up to 50 meV left. The size correction (after Kumagai and Oba) uses a static permittivity of 7.1 to 7.5 by axis.", "Where Ni has a partly filled d or f shell, its levels are less sure, since r²SCAN misplaces such a shell.", "An electron that might trap itself beside it wasn't sought. Only the nearest neighbours are listed, so longer bonds may be left out. HSE06 often makes so wide a gap too narrow, by a few tenths of an eV or, in the widest, by over 2 eV, so levels may lie further from one edge or both than is given, and one just inside the true gap may be missed. The edges' error also passes into the formation energies of charged states, and of those with a shallow or localised carrier.", "The remaining notes are on the crystal's structure and ground state.", "The gap in r²SCAN+rVV10 is typically 20 to 30% too narrow, by our tests.", "With spin–orbit coupling a gap in r²SCAN+rVV10 is usually too narrow, so it needn't be nearer the real one than the gap without."], "caution": "Some of these results are doubtful; see the notes after them.", "values": {"host_band_gap_eV": 3.38, "stable_charges": [1, 0, -1], "transition_levels": [{"charges": "+1/0", "above_valence_band_eV": 0.41, "below_conduction_band_eV": 2.97}, {"charges": "0/-1", "above_valence_band_eV": 2.01, "below_conduction_band_eV": 1.36}], "formation_energy_with_fermi_level_at_valence_band_top_eV": {"+2": 1.33, "+1": 0.65, "0": 1.05, "-1": 3.06, "-2": 6.64}, "formation_energy_with_fermi_level_in_mid_gap_eV": 1.05, "growth_for_these_energies": {"favours_the_defect": "most", "chemical_potentials_from_elements_at_0_K_eV": {"Ni": 0.0, "Mg": -1.64}, "in_equilibrium_with": ["solid NiTe (structure by analogy)"]}, "unpaired_electrons": {"+1": 3, "0": 2, "-1": 1}, "capture_of_a_carrier": {"charge_before": -1, "captures": "hole", "zero_phonon_line_eV": 2.01, "relaxation_energy_eV": 0.2, "mean_phonon_energy_meV": 30, "huang_rhys_factor": 6.7, "classical_barrier_to_nonradiative_capture_eV": 4.12, "emission_peak_if_radiative_eV": 1.81, "emission_width_at_300_K_eV": 0.25}}, "structure": {"cell": {"a": 4.559, "c": 7.426}, "sites": [["Mg", "2b", "1/3", "2/3", 0], ["Te", "2b", "1/3", "2/3", 0.3762]], "relaxed_in": "r²SCAN+rVV10", "starting_structure": "a measured one from the Crystallography Open Database"}, "ground_state": {"method": "r²SCAN+rVV10", "program": "our DFT code", "energy_above_hull_meV_per_atom": 0, "magnetic_order": "none"}, "notes_on_the_results": {"notes": ["Aligned by the mean electrostatic potential, HSE06's valence-band top lies 0.27 eV below r²SCAN+rVV10's, and its conduction-band bottom 0.03 eV below r²SCAN+rVV10's, whose gap is 3.14 eV with the supercell's settings. These values leave out spin–orbit coupling, which narrows the ground state's gap by 0.26 eV. Unless it is said below, a deep level stays put while those edges move, so its depth changes by that edge's shift.", "At a charge of 0, with two unpaired electrons and 83% of the atoms' spin on one Ni, it has 4 Te at 2.60 to 2.63 Å, where Mg had 4 Te at 2.79 Å. At a charge of −1, with one unpaired electron and 95% of the atoms' spin on one Ni, it has 4 Te at 2.61 Å, where Mg had 4 Te at 2.79 Å. At a charge of +1, with three unpaired electrons and 62% of the atoms' spin on one Ni, it has 4 Te at 2.56 Å, where Mg had 4 Te at 2.79 Å.", "At a charge of −1 the defect can capture a hole from the valence-band top, which frees 2.01 eV. The atoms then move, by 3.4 amu^½ Å in mass-weighted distance, and give 0.20 eV to phonons, so the emission peaks at 1.81 eV. Of that relaxation, 0.10 eV is the correction for the cell's size, mostly for the ions' polarisation beyond it. The motion and its forces are only those within the cell. By the forces that set off that motion, the phonons' mean energy is 30 meV, and so the Huang–Rhys factor is 6.7. That makes the band 0.18 eV wide at half its height in the cold, and 0.25 eV at 300 K. The two states' parabolas cross 4.1 eV up, which is the classical barrier to capture without light. Any error in HSE06's gap passes into these energies. Stiff modes rule the phonons' mean energy, so the Huang–Rhys factor is a lower bound. This isn't the light of a transition within Ni's own d or f shells, which wasn't calculated. In our tests in GaN, this method's emission peaks were 0.15 to 0.9 eV too low.", "These numbers aren't settled, and are only for information. With the Fermi level at the valence-band top, the formation energy came out at 2.68 eV at a charge of +4.", "With the Fermi level less than 0.31 eV below the conduction-band bottom its energy is below zero, so it would form until it had pushed the Fermi level back."]}, "run_times": {"this_property": ["Our DFT code, r²SCAN single point, 2 runs (4 atoms): 2 s (75 k-points) and 3 s (320 k-points) on 4 vCPUs (AMD EPYC).", "Our DFT code, r²SCAN single point with band energies, 3 runs (4 atoms): from 2 s (75 k-points, bands at 3 k-points) to 5 s (75 k-points, bands at 60 k-points) on 4 vCPUs (AMD EPYC), summing to 10 s.", "Our DFT code, HSE06 single point with band energies (4 atoms, 48 k-points, bands at 3 k-points): 14 s on 16 vCPUs (Intel Xeon).", "Our DFT code, r²SCAN DFPT Γ-point phonons, permittivity and Born charges with their ground state (4 atoms, 75 k-points, 600-point k-mesh for the field's response in a reduced basis): 68 s on 4 vCPUs (AMD EPYC).", "pydefect, finite-size charge corrections, 36 runs: 2 to 3 s each on 4 vCPUs, summing to 73 s.", "Its runs, timed or not, include those on the perfect crystal, and any on an element, but not those behind its hull of competing phases."]}}